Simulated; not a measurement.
{"what": "Modifying a surface, as before an etch: added HCl, on bare rutile GeO₂(110)", "coverage": "6 HCl molecules in the cell, which is 5.6 per nm², or 1 for each (1×1) cell of the unreconstructed face", "series": "The coverage changes, through 1, 2, 3, 4, 6 and 9 in the cell.", "method": "Plane-wave PAW DFT in our DFT code, with a smooth cutoff centred on 570 eV, a Γ-centred 2×2 mesh, a dipole correction, and Gaussian smearing of 0.02 eV, extrapolated to zero. Slabs and gases were relaxed in r²SCAN+rVV10. RPBE, rev-vdW-DF2 and HSE06 are single points on the r²SCAN+rVV10 structures and lattice, and of those only rev-vdW-DF2 has dispersion. The cell keeps the untreated lattice, so a modified layer can be strained. Energies have no zero-point, thermal or spin–orbit terms, and none is a barrier. Each slab's energy had a search for lower electronic states, spin-polarised ones included (a lighter one in HSE06). Each gas is the lowest of a few shapes, in each functional's own lowest spin, which needn't be the measured ground state.", "starting_surface": "Ge₄₈O₉₆, over 107.1 Å². The slab was cut from the bulk crystal, with 4 trilayers, of which the lowest 2 are held. Its back is bare and relaxed. Binding on this face changes with the number of layers. On the bare slab, split water is bound about 0.1 eV (7%) more weakly than with five or six.", "search": "Basin hopping with short anneals, on the learned potentials PET-MAD-XS and PET-MAD-S (1.6), which have no spin, tried 16,905 structures, with the added atoms on the surface, in its bonds and beneath it. The lowest structures at a lower coverage (repeated at other sites) and with other added elements were also tried here, first on a learned potential. The surface's own atoms could move, but none was added or lost. A structure didn't count if a molecule had come off (but for a hydride that hydrogen bonds hold), if two like added atoms had bonded, if one lay among the held atoms, or if it stood over 6 Å above the starting top. DFT calculated 16 of them and relaxed 10, with PET-MAD-S choosing the optimiser's steps. The lowest in this cell needn't be the real surface's form, nor one that it can reach.", "known_errors": "This surface's values haven't been checked against measurements. On elemental metals, r²SCAN+rVV10 overbound 14 measured adatoms by a mean 12% of their bonds (0.41 eV), and RPBE erred by 5%. Against nine measured enthalpies of reactions among main-group gases, the bare electronic energies were off by a mean 2% (0.16 eV) in r²SCAN+rVV10, 8% in RPBE, 5% in rev-vdW-DF2 and 2% in HSE06. Against four of tungsten's fluorides, which also lack spin–orbit coupling, r²SCAN+rVV10 overbound by a mean 7% (0.9 eV). Removal energies haven't been checked against measurements, and aren't etch rates. They can jump by several eV between coverages, with how well the hole heals. Of about 1,600 whose remaining atoms another calculation also reached, a fifth were over 10% lower with the rest in its lowest known form. RPBE's removal energies can be far below the others'. In one test each on Si, TiN and HfO₂, relaxing the slabs in RPBE at its own volume raised them by 1, 5 and 19% (up to 0.65 eV), which closed under a fifth of that difference. A second search, twice as hard and from another seed, ended over 0.05 eV a cell above or below the first in 3 of 78 plain overlayers, and in 33 of 76 rebuilt layers. Those 33 differed by a median 3% of the mean reaction energy (0.04 eV), and four by over 10%. On the same structures and one k-point, VASP differed from our DFT code by a mean 0.7% in both 173 reaction energies (0.01 eV) and 100 removal energies (0.03 eV).", "lowest_structure_in_r²SCAN+rVV10": "The added atoms lie on the surface, and break none of its back bonds. Still whole: 1 of the 6 HCl.", "reaction_energies_eV (negative is downhill)": [{"reaction": "HCl(g) → HCl(surface, split or whole)", "mean_from_the_starting_surface": {"r²SCAN+rVV10": -1.25, "RPBE": -0.38, "rev-vdW-DF2": -1.04, "HSE06": -0.91}, "methods_on_its_sign": "they agree", "mean_from_4_to_6_in_the_cell": {"r²SCAN+rVV10": -0.49, "RPBE": 0.23, "rev-vdW-DF2": -0.38, "HSE06": -0.18}}], "taking_off_an_atom": {"about": "The energy to take one atom of the surface into the gas, alone or with ligands from within 5 Å. PET-MAD-S ranked up to 12 unlike atoms that have enough within that reach, mostly with only their own and the nearest others, and DFT relaxed what the easiest of those left behind. That had no further search, so each value is an upper bound on its reaction's energy in this cell. A lone atom was taken from a modified site. Bonds and moves are net changes, since a like atom can drop into the hole. Only these products were tried.", "from_this_surface": [{"leaves_as": "GeCl₄(g)", "its_unpaired_electrons_in_r²SCAN+rVV10": 0, "energy_eV": {"r²SCAN+rVV10": 2.42, "RPBE": -1.0, "rev-vdW-DF2": 1.75, "HSE06": 0.97}, "methods_on_the_sign": "they disagree, though the two with dispersion agree", "bonds_cut": {"Ge–O": 6, "Ge–Cl": 3, "Cl–H": 1}, "net_bonds_gained_by_the_rest": {"O–H": 1}, "its_ligands": "It had none of its 4 ligands, and took 4 from other atoms.", "atoms_tried": 4, "largest_move_of_the_rest_Å": 2.5}, {"leaves_as": "H₂O(g)", "its_unpaired_electrons_in_r²SCAN+rVV10": 0, "energy_eV": {"r²SCAN+rVV10": 1.01, "RPBE": 0.63, "rev-vdW-DF2": 0.88, "HSE06": 0.84}, "methods_on_the_sign": "they agree", "bonds_cut": {"Ge–O": 2, "O–H": 1, "Cl–H": 1}, "net_bonds_gained_by_the_rest": {"Ge–Cl": 2}, "its_ligands": "It had none of its 2 ligands, and took 2 from other atoms.", "atoms_tried": 12, "largest_move_of_the_rest_Å": 2.54}]}, "the_modified_layer": {"about": "All in r²SCAN+rVV10, as means over each group. For the surface's own atoms, two numbers are the values before and after the modification. Bonds are judged by distance. A back bond joins two of the starting surface's atoms, other than H and terminal groups, and counts as broken once it's 25% longer or another atom has gone into it. ICOHP (more negative for a stronger covalent bond, and not a bond energy) and the bond order ICOBI come from our DFT code's own, still provisional projection, and compare only between bonds of the same elements. Bader's charges are left out where their basins are in doubt. Löwdin's depend on the projection, and show only trends.", "added_atoms": [{"atoms": "5 Cl, bonded to 1 Ge", "height_over_those_Å": 2.23, "Bader_charge_e": -0.57, "Löwdin_charge_e": -0.28, "Cl–Ge": {"length_Å": 2.253, "ICOHP_eV": -5.5, "ICOBI": 0.69}}, {"atoms": "1 Cl, bonded to 1 H", "height_over_those_Å": 1.15, "Bader_charge_e": -0.39, "Löwdin_charge_e": -0.24, "Cl–H": {"length_Å": 1.303, "ICOHP_eV": -7.78, "ICOBI": 0.85}}, {"atoms": "5 H, bonded to 1 O", "height_over_those_Å": 0.59, "Bader_charge_e": 0.63, "Löwdin_charge_e": 0.4, "H–O": {"length_Å": 0.993, "ICOHP_eV": -8.68, "ICOBI": 0.7}}, {"atoms": "1 H, bonded to 1 Cl", "height_over_those_Å": -1.15, "Bader_charge_e": 0.37, "Löwdin_charge_e": 0.26, "H–Cl": {"length_Å": 1.303, "ICOHP_eV": -7.78, "ICOBI": 0.85}}], "lowest_and_highest_added_atom_over_the_starting_top_Å": [0.53, 2.84], "mean_distance_to_the_nearest_like_added_atom_Å": {"H": 2.97, "Cl": 3.18}, "the_surface's_atoms": [{"atoms": "5 Ge, bonded to 1 Cl of the added atoms", "rise_Å": 0.23, "Bader_charge_e": [2.53, 2.48], "change_of_Löwdin_charge_e": -0.17, "back_bonds_an_atom": {"before": 5.0, "kept": 5.0}, "kept_back_bonds": {"to": "O", "length_Å": [1.852, 1.905], "ICOHP_eV": [-6.25, -5.44], "ICOBI": [0.613, 0.508]}}, {"atoms": "5 O, bonded to 1 H of the added atoms", "rise_Å": -0.02, "Bader_charge_e": [-1.23, -1.25], "change_of_Löwdin_charge_e": 0.1, "back_bonds_an_atom": {"before": 2.0, "kept": 2.0}, "kept_back_bonds": {"to": "Ge", "length_Å": [1.787, 1.916], "ICOHP_eV": [-7.64, -5.3], "ICOBI": [0.73, 0.5]}}], "broken_back_bonds_in_the_cell": 0, "held_by_hydrogen_bonds_alone": {"HCl": 1}}, "levels_eV": {"about": "The edges are the highest filled and lowest empty levels on the mesh, from the vacuum over the top face. The whole slab's are often states of its untreated back, so the upper half's take only levels with a third or more of their weight above about the starting slab's middle, and can jump by 1 eV or more as a level crosses that share. They are a thin slab's, which may be surface states, and aren't the bulk's ionisation energy or electron affinity.", "edges": {"r²SCAN+rVV10": {"before": {"whole_slab": [-8.27, -5.98], "upper_half": [-8.28, -5.98]}, "after": {"whole_slab": [-7.03, -5.9], "upper_half": [-7.03, -5.2]}}, "HSE06": {"before": {"whole_slab": [-9.12, -5.65], "upper_half": [-9.13, -5.65]}, "after": {"whole_slab": [-7.67, -5.55], "upper_half": [-7.67, -4.84]}}}, "rise_of_the_vacuum_level_over_the_held_atoms'_potential": {"r²SCAN+rVV10": 0.05, "RPBE": 0.14, "rev-vdW-DF2": 0.03, "HSE06": 0.04}}, "other_structures": {"others_that_r²SCAN+rVV10_relaxed_to_within_0.01_to_0.2_eV_a_cell": 4, "some_with_other_sites_or_bonds (which needn't be the next lowest)": [{"r²SCAN+rVV10_energy_above_this_one_eV_a_cell": 1.08, "added_atoms": "6 Cl bonded to 1 Ge; 6 H bonded to 1 O. Broken bonds of the surface's own: 1."}]}, "structure": {"about": "Relaxed in r²SCAN+rVV10, in Cartesian Å, and without its 102 deepest atoms.", "cell": [[10.619, 0.0, 0.0], [3.333, 10.083, 0.0], [0.0, 0.0, 31.0]], "added": ["Cl 10.76 7.81 16.77", "H 11.22 8.21 15.62", "Cl 9.03 2.41 14.93", "Cl 4.98 7.19 14.93", "Cl 11.32 4.54 14.93", "Cl 7.23 9.35 14.93", "Cl 6.33 1.05 14.92", "H 9.75 6.17 14.58", "H 10.15 0.66 14.50", "H 6.46 5.70 14.48", "H 2.78 1.00 14.47", "H 5.16 2.68 14.45"], "others": ["O 9.30 6.74 13.92", "O 10.61 0.00 13.92", "O 6.95 5.05 13.91", "O 4.66 3.35 13.90", "O 2.32 1.67 13.90", "O 11.62 8.41 13.87", "Ge 11.14 4.23 12.71", "Ge 12.72 9.22 12.71", "Ge 10.49 7.63 12.70", "Ge 8.81 2.53 12.69", "Ge 7.45 9.25 12.69", "Ge 6.46 0.85 12.69", "Ge 5.13 7.54 12.69", "O 9.32 9.11 12.67", "O 9.25 4.37 12.67", "O 7.02 7.41 12.66", "O 2.43 4.09 12.66", "Ge 8.15 5.90 12.65", "O 3.25 7.66 12.64", "Ge 3.49 2.52 12.64", "Ge 1.14 0.83 12.63", "Ge 5.82 4.19 12.63", "O 8.33 0.71 12.63", "O 6.94 2.71 12.63", "O 10.71 2.40 12.62", "O 5.54 9.36 12.62", "O 4.57 1.00 12.59", "O 4.65 5.68 12.59", "O 11.63 6.05 12.57", "Ge 2.82 5.88 12.38", "O 9.32 6.75 11.49", "O 13.92 10.06 11.48", "O 6.98 5.06 11.46", "O 2.31 1.70 11.46", "O 4.65 3.36 11.44", "O 11.61 8.42 11.42", "O 8.80 2.53 10.75", "O 7.47 9.24 10.75", "O 6.47 0.84 10.74", "O 11.14 4.21 10.73", "O 5.14 7.54 10.73", "O 2.83 5.87 10.60"]}, "run_times": ["r²SCAN+rVV10 relaxation of the starting surface in our DFT code, with other functionals' single points (144 atoms): 1,311 s on 16 vCPUs (Intel Xeon).", "r²SCAN+rVV10 relaxations of a gas in our DFT code, with other functionals' single points, 3 runs (2 to 5 atoms): 81 to 800 s each on 8 vCPUs (AMD EPYC).", "relaxations with the treatment undone, on the learned potential PET-MAD-S (1.6): 52 s on 16 vCPUs (Intel Xeon).", "HSE06 single points in our DFT code, from r²SCAN+rVV10's states, 2 runs (144 to 156 atoms): 51 to 114 s each on one H100.", "basin hopping on the learned potentials PET-MAD-XS and PET-MAD-S (1.6), 2 runs (156 atoms): 5,086 to 7,849 s each on 16 vCPUs (AMD EPYC).", "r²SCAN+rVV10 relaxations of a coverage's candidates in our DFT code, with other functionals' single points (156 atoms): 4,215 s on 16 vCPUs (AMD EPYC).", "relaxations with a learned potential, and not DFT, 2 runs (156 atoms): 2 to 3 s each on one shared H100.", "r²SCAN+rVV10 relaxations of the surfaces that products leave behind, in our DFT code, with other functionals' single points (153 atoms): 1,477 s on 16 vCPUs (AMD EPYC)."]}